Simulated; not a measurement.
{"property": "core-level binding energies and their shifts (XPS)", "surface": "hydroxylated monoclinic HfO₂(-111), with 2.3 terminal OH and 2.3 bridging OH per nm²", "species": "HfCp2Me2 (bis(cyclopentadienyl)dimethylhafnium), adsorbed whole. 1 of its C is bonded to 1 Hf of the surface; 1 of its H is bonded to 1 Hf of the surface.", "structure_from": "r²SCAN+rVV10 in our DFT code relaxed it, after a search with a learned potential. It's the lowest structure found in which the adsorbate stays whole, and its reactions, which may lead lower, weren't searched for. In that functional it lies at -1.22 eV from the clean slab and the free adsorbate.", "series": ["Core levels after adsorption of compounds of Hf on hydroxylated monoclinic HfO₂(-111), with 2.3 terminal OH and 2.3 bridging OH per nm², changing the ligands", "Core levels after adsorption of HfCp2Me2 on hydroxylated crystalline oxides, changing the oxide", "Core levels after adsorption of HfCp2Me2 on the metals, nitrides and oxides that meet in selective deposition, changing the surface"], "slab": "The slab was cut from the bulk crystal, with 3 trilayers, of which the lowest is held. Water was split on it, at places that were sought with the learned potential PET-MAD and ranked in r²SCAN+rVV10. Its back has the same ending, which is held too. Here its cell has 28 H, 78 O, 37 Hf and 12 C in all, on 1.31 nm², which makes 0.76 of the added species per nm². A terminal OH can lean over to bridge two Hf at almost no change of energy, so an adsorbate can move it. On the like face of ZrO₂ every OH is bridging.", "definition": "A binding energy is the energy that takes one electron out of that atom's core shell, with the other electrons relaxed and the nuclei held, as in the main line of an X-ray photoelectron spectrum (XPS). It counts from the clean face's vacuum level, with the substrate's own lines held where they are on the clean face, as spectra are aligned in practice. A measured spectrum counts from the sample's Fermi level, and so lies several eV lower, so it's the distances between the lines here, the substrate's included, that compare with one. A shift is this line less the other, so that a positive one is a higher binding energy. Its initial-state part is the change in the depth of the shell's Kohn–Sham level without a hole, and its final-state part is the rest, which is negative where the hole is better screened. Satellites, multiplets and vibrations are left out.", "method": "Plane-wave PAW DFT in VASP 6.6.1, in r²SCAN, HSE06 and PBEsol, all on that one structure, with a cutoff of 450 eV, real-space projectors, Gaussian smearing of 0.05 eV, the Γ point, and the Coulomb kernel cut off across the vacuum. The PAW files are H, O, Hf_sv_GW and C. Each energy is the difference of two self-consistent total energies, with and without the hole (ΔSCF). The hole is spherical and has no spin, and the rest of the core is frozen. The runs have no spin. The electron leaves the slab. Our own classical correction turns the thin slab, with a hole in every cell, into a thick solid with one hole. It treats the hole as a charge in a layered dielectric (after Komsa and Pasquarello, Phys. Rev. Lett. 110, 095505, 2013), whose permittivity is the slab's own answer to a field in r²SCAN. With a hole the bands' fillings are held, with few or no empty bands, so VASP's warnings of too few bands and of their order are expected. The energy is minimised until a step gains under 3 meV, or for at most 16 steps (twice, if those still gain over 30), in PBEsol from the ground state's orbitals, and then in each other functional from the last one's. That aims at the state which grows out of the ground state, though where the hole pulls an empty level down, electrons can drift into it. Charges are Bader's, from critic2, and count the hole's own. They're only a rough guide to a shift, since a hole makes its atom's basin swell, and the border between two atoms of one element moves easily. So a species' gain of Bader electrons overstates what the hole draws from the slab, most of all where its atom is bonded to the surface. A bond here is a distance within about 0.4 Å of the sum of two covalent radii.", "scale": "The calculation gives only differences, so each functional is made to match one measured line of each element, which no shift depends on: Hf 4f7/2 at 14.2 eV from the Fermi level in hafnium (as given by the X-Ray Data Booklet), with HSE06 made to match r²SCAN on HfCl4 gas instead; C 1s at 290.84 eV in CH4 gas (as given by Wang and Chong, 2025); O 1s at 539.9 eV in H2O gas (as given by Ozaki et al., 2016). ", "known_errors": "Our lab check was on OH, water and small molecules on oxides, half of them on TiO₂. r²SCAN missed 14 measured shifts between two lines of one element in one sample by 0.30 eV on average, or 11% of their mean size (HSE06 by 0.31 eV and PBEsol by 0.29 eV), and by 1.1 at most, and had the right sign in 14 of the 14 of 0.2 eV or more. It missed 4 distances between lines of unlike elements by 0.34 eV on average, or 0.16% (HSE06 by 0.26 eV and PBEsol by 0.53 eV), and by 0.5 at most. That met our own marks. It had no case like this one, with such a species on this sort of substrate, so these values' errors may be larger. A transition metal's own line in a compound is less sure: r²SCAN missed 6 measured shifts of Ti, Cr, Fe and Co between gases by 0.45 eV on average, or 18% (HSE06 by 0.30 eV). The scale of Hf is set in a metallic crystal, and carries over to other materials less well. On such scales r²SCAN's binding energies of gases were off from measurements by -0.1 to +0.1 eV for Sn, -1.2 to -0.3 eV for Ti, -1.1 to -0.3 eV for Cr, +0.3 to +0.4 eV for Fe and +0.2 to +0.9 eV for Co (at most 0.3%), and no other element was tested. A distance between such a line and another element's has that error too, and shifts between like compounds should be surer. On the molecules by which we chose the PAW files, r²SCAN's shifts differed on average from those of all-electron PySCF, whose whole core relaxes, by 0.04 eV for Hf (2%; 3 molecules; 0.25 eV in the final-state part alone), 0.05 eV for C (1%; 10 molecules; 0.03 eV in the final-state part alone) and 0.03 eV for O (2%; 8 molecules; 0.05 eV in the final-state part alone). In tests on a few insulators and semiconductors, a line moved by 0.03 eV on average and 0.16 at most with the holes twice as far apart, at the same coverage (21 holes, in PBEsol); by 0.03 eV on average and 0.10 at most with a thicker slab (9 holes, in PBEsol); by 0.01 eV on average and 0.08 at most with a finer k-mesh (15 holes, in PBEsol); by 0.03 eV on average and 0.13 at most with a cutoff of 600 eV and exact projectors (9 holes, in r²SCAN). Between our thin slabs of one compound, the distance of the substrate's own lines from each other varies by up to about 0.4 eV (0.7 in SrTiO₃). No shift of a surface species from a free molecule was checked against measurements, and such a one also has the error of the face's vacuum level. The lines are for this coverage, and include the field of the species in the other cells. In three PBEsol tests outside metals, a quarter of the coverage moved a line by 0.14 to 0.37 eV, or 14 to 27% of the species' change to the vacuum level. A line also depends on its structure: bonds 0.02 Å shorter moved one molecule's Hf 4f by 0.22 eV.", "substrate": {"about": "Its own lines are of a hole on one atom near the clean slab's middle, which is only 5 Å under its outermost atoms, moved by their initial-state shifts to the mean of that element's atoms there.", "binding_energy_eV": {"Hf 4f7/2": {"r²SCAN": 21.33, "HSE06": 21.31, "PBEsol": 20.97}, "O 1s": {"r²SCAN": 535.2, "HSE06": 535.2, "PBEsol": 535.35}}, "standard_deviation_of_those_atoms'_levels_in_r²SCAN_eV": {"Hf": 0.05, "O": 0.21}, "electronic_permittivity_in_the_slab's_middle_in_r²SCAN": 4.5, "change_of_the_vacuum_level_from_the_clean_face's_in_r²SCAN_eV": -0.91}, "lines": [{"line": "Hf 4f7/2", "atom": "Hf1", "which_is": "Hf in HfCp2Me2, bonded to 12 C", "atoms_like_it_with_itself": 1, "bond_lengths_ang": {"C": "2.26 to 2.54"}, "height_over_the_clean_face's_outermost_heavy_atom_ang": 2.8, "binding_energy_eV": {"r²SCAN": 21.01, "HSE06": 20.85, "PBEsol": 20.77}, "shifts": [{"from": "the substrate's own line", "eV": {"r²SCAN": -0.32, "HSE06": -0.46, "PBEsol": -0.2}, "initial-state_part_in_r²SCAN_eV": -0.16, "final-state_part_in_r²SCAN_eV": -0.16}, {"from": "free HfCp2Me2's Hf bonded to 12 C", "eV": {"r²SCAN": 0.05, "HSE06": 0.07, "PBEsol": -0.02}, "initial-state_part_in_r²SCAN_eV": 1.0, "final-state_part_in_r²SCAN_eV": -0.95}], "in_r²SCAN": {"bader_charge_without_and_with_the_hole_e": [2.11, 1.97], "species'_gain_of_bader_electrons_with_the_hole": 0.12, "correction_for_the_hole's_images_already_included_eV": 3.03}}, {"line": "C 1s", "atom": "C2", "which_is": "C in HfCp2Me2, bonded to 3 H and Hf, and to Hf of the surface", "atoms_like_it_with_itself": 1, "bond_lengths_ang": {"H": [1.09, 1.09, 1.1], "Hf": [2.26], "surface Hf": [2.78]}, "height_over_the_clean_face's_outermost_heavy_atom_ang": 1.1, "binding_energy_eV": {"r²SCAN": 288.59, "HSE06": 288.63, "PBEsol": 288.64}, "shifts": [{"from": "free HfCp2Me2's C bonded to 3 H and Hf", "eV": {"r²SCAN": 0.17, "HSE06": 0.18, "PBEsol": 0.08}, "initial-state_part_in_r²SCAN_eV": 1.42, "final-state_part_in_r²SCAN_eV": -1.25}], "in_r²SCAN": {"bader_charge_without_and_with_the_hole_e": [-0.52, -1.28], "species'_gain_of_bader_electrons_with_the_hole": 0.13, "correction_for_the_hole's_images_already_included_eV": 2.86}}, {"line": "C 1s", "atom": "C3", "which_is": "C in HfCp2Me2, bonded to 3 H and Hf", "atoms_like_it_with_itself": 1, "bond_lengths_ang": {"H": [1.09, 1.09, 1.1], "Hf": [2.26]}, "height_over_the_clean_face's_outermost_heavy_atom_ang": 1.3, "binding_energy_eV": {"r²SCAN": 288.3, "HSE06": 288.32, "PBEsol": 288.35}, "shifts": [{"from": "free HfCp2Me2's C bonded to 3 H and Hf", "eV": {"r²SCAN": -0.13, "HSE06": -0.12, "PBEsol": -0.21}, "initial-state_part_in_r²SCAN_eV": 1.07, "final-state_part_in_r²SCAN_eV": -1.2}], "in_r²SCAN": {"bader_charge_without_and_with_the_hole_e": [-0.4, -1.25], "species'_gain_of_bader_electrons_with_the_hole": 0.11, "correction_for_the_hole's_images_already_included_eV": 2.89}}, {"line": "C 1s", "atom": "C4", "which_is": "C in HfCp2Me2, bonded to H, 2 C and Hf", "atoms_like_it_with_itself": 10, "bond_lengths_ang": {"H": [1.08], "C": [1.41, 1.41], "Hf": [2.52]}, "height_over_the_clean_face's_outermost_heavy_atom_ang": 3.2, "binding_energy_eV": {"r²SCAN": 290.05, "HSE06": 290.13, "PBEsol": 290.07}, "shifts": [{"from": "free HfCp2Me2's C bonded to H, 2 C and Hf", "eV": {"r²SCAN": -0.1, "HSE06": -0.09, "PBEsol": -0.16}, "initial-state_part_in_r²SCAN_eV": 0.72, "final-state_part_in_r²SCAN_eV": -0.82}], "in_r²SCAN": {"bader_charge_without_and_with_the_hole_e": [-0.19, -1.28], "species'_gain_of_bader_electrons_with_the_hole": 0.09, "range_of_the_like_atoms'_initial-state_shifts_from_this_one_eV": [-0.24, 0.17], "correction_for_the_hole's_images_already_included_eV": 3.07}}, {"line": "Hf 4f7/2", "atom": "Hf5", "which_is": "surface Hf bonded to 6 O and H, and to C of the species", "atoms_like_it_with_itself": 1, "bond_lengths_ang": {"O": [2.03, 2.07, 2.15, 2.16, 2.17, 2.22], "H": [2.35], "species C": [2.78]}, "height_over_the_clean_face's_outermost_heavy_atom_ang": -1.6, "binding_energy_eV": {"r²SCAN": 21.5, "HSE06": 21.51, "PBEsol": 21.11}, "shifts": [{"from": "the substrate's own line", "eV": {"r²SCAN": 0.17, "HSE06": 0.2, "PBEsol": 0.14}, "initial-state_part_in_r²SCAN_eV": 0.2, "final-state_part_in_r²SCAN_eV": -0.03}], "in_r²SCAN": {"bader_charge_without_and_with_the_hole_e": [2.64, 2.75], "correction_for_the_hole's_images_already_included_eV": 2.58}}], "agreement_of_the_functionals": {"shifts_whose_sign_they_agree_on": 3, "shifts_whose_sign_they_disagree_on": 0, "other_shifts_within_0.1_eV_of_zero_in_one_or_more": 3, "their_mean_span": "0.11 eV, or 72% of the shifts' mean size"}, "clean_face's_top_atoms'_binding_energies_in_r²SCAN_eV": ["Hf bonded to 7 O, 1.9 Å deep: 21.28", "Hf bonded to 7 O, 2.2 Å deep: 21.59", "Hf bonded to 6 O, 1.9 Å deep: 21.52"], "structure": {"about": "In Å, with z along the outward normal. The atoms with lines are numbered, and the rest of the species and the slab's nearest atoms follow.", "cell_ang": [[11.87, 0.0, 0.0], [-4.945, 11.033, 0.0], [0.0, 0.0, 27.0]], "atoms": ["Hf1 0.00 0.00 0.00", "C2 -0.05 -1.54 -1.66", "C3 0.43 1.64 -1.50", "C4 -2.34 -0.87 0.37", "Hf5 0.42 -1.74 -4.39", "C -1.83 -0.44 1.62", "C -1.65 0.97 1.56", "C -2.07 1.40 0.27", "C -2.48 0.26 -0.46", "H -2.56 -1.89 0.09", "H -1.61 -1.07 2.47", "H -1.29 1.60 2.35", "H -2.07 2.41 -0.10", "H -2.83 0.27 -1.48", "C 1.86 0.81 1.46", "C 1.28 -0.29 2.13", "C 1.51 -1.45 1.35", "C 2.26 -1.06 0.21", "C 2.47 0.33 0.28", "H 1.83 1.84 1.79", "H 0.74 -0.25 3.07", "H 1.18 -2.45 1.59", "H 2.59 -1.71 -0.58", "H 2.98 0.92 -0.47", "H -0.46 1.66 -2.13", "H 1.31 1.32 -2.07", "H 0.63 2.65 -1.13", "H 0.25 -2.57 -1.48", "H 0.76 -1.01 -2.19", "H -1.02 -1.47 -2.16", "H -1.36 3.46 -2.31", "O 1.41 -2.65 -5.91", "O 1.68 -0.13 -4.67", "O -1.37 -1.70 -5.58", "O -0.51 -3.67 -4.12", "O 2.20 -2.53 -3.44", "O -0.69 0.15 -4.01", "O -3.49 1.20 -3.42", "H 2.71 -1.78 -3.04", "H -2.97 1.98 -3.06", "H 4.31 -0.25 -2.31", "O 3.45 -0.19 -2.75", "O -2.20 3.52 -2.78", "H -2.02 -3.89 -2.29", "Hf 0.57 1.70 -4.66", "O 2.60 2.25 -4.51", "O 0.14 3.75 -4.13", "O -2.85 -3.82 -2.77", "Hf 3.16 -3.52 -5.03", "Hf -2.58 -3.28 -4.72", "O -1.50 2.15 -5.44", "Hf -2.45 0.16 -5.04", "O -3.67 -1.42 -4.50", "O 0.31 -1.11 -7.90"]}, "run_times": ["the ground state of a slab in VASP, in PBEsol and then r²SCAN and then HSE06, with its answer to a field (155 atoms): 4,522 s on 16 vCPUs (AMD EPYC).", "a core hole of a slab in VASP, in PBEsol and then r²SCAN and then HSE06, 5 runs (155 atoms): 2,352 to 3,232 s each on 16 vCPUs (AMD EPYC, Intel Xeon)."]}